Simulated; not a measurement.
{"formula": "MnSO4", "space_group": "Pnma", "property": "dielectric response", "method": {"name": "r²SCAN+U (U = 1.7 eV on Mn) finite displacements for the vibrations and the Born charges, by forces and Berry phases, and HSE06 perturbation theory for the electronic permittivity, at 0 K, in its magnetic order", "program": "dft", "known_error": "In our tests of this method on magnetic insulators in which HSE06 gave a value, most of them with a U, the electronic permittivity was typically 5% from the measured one (12 crystals, whose mean errors reached 10%), and the static one typically 7% (15, many measured at room temperature, whose mean errors reached 21%)."}, "notes": ["Perturbation theory here doesn't take r²SCAN with spin, so the electronic permittivity is HSE06's, on the same structure.", "The indices and the reflectance, at normal incidence, hold well below the gap and above the vibrations, and the polarisability is by Clausius and Mossotti's relation. A single permittivity is a mean over directions, and the single index and the reflectance follow from the mean electronic permittivity. The principal indices are listed lowest first, and the birefringence is their spread.", "Tensors have x along a and y in the plane of a and b, and a Born tensor is that of the atom at its site's listed position, with a row for each direction of the field. An element's sites are numbered in the structure's order.", "The listed frequencies are harmonic, at Γ and transverse, with each degenerate set given once. Stability away from Γ wasn't calculated.", "The remaining notes are on the crystal's structure and ground state.", "In our tests on oxides of divalent Mn or Ni, the gap in r²SCAN with a U was mostly too narrow, by up to 1.8 eV.", "r²SCAN+U can choose the wrong magnetic order, or give one to a crystal that really has none."], "caution": "The crystal's structure or ground state is in some doubt; see the notes after the results.", "values": {"static_permittivity": 9.61, "electronic_permittivity": 2.7, "ionic_permittivity": 6.92, "refractive_index": 1.64, "principal_refractive_indices": [1.637, 1.643, 1.645], "birefringence": 0.008, "reflectance_below_the_gap": 0.059, "electronic_polarisability_Å3_per_formula_unit": 6.43, "static_permittivity_tensor": [[10.3, 0, 0], [0, 10.4, 0], [0, 0, 8.2]], "electronic_permittivity_tensor": [[2.71, 0, 0], [0, 2.68, 0], [0, 0, 2.7]], "born_charges_e": [{"site": "Mn", "mean": 2.57, "tensor": [[2.57, -0.23, 0.23], [0.18, 2.59, 0.23], [0.09, -0.24, 2.54]]}, {"site": "S", "mean": 3.86, "tensor": [[4.03, 0, -0.25], [0, 3.56, 0], [0.17, 0, 3.97]]}, {"site": "O1", "mean": -1.65, "tensor": [[-1.25, 0, 0.72], [0, -1.27, 0], [0.69, 0, -2.42]]}, {"site": "O2", "mean": -1.72, "tensor": [[-2.87, 0, 0.09], [0, -1.38, 0], [-0.15, 0, -0.9]]}, {"site": "O3", "mean": -1.53, "tensor": [[-1.24, -0.42, -0.39], [-0.46, -1.75, -0.66], [-0.45, -0.65, -1.6]]}], "infrared_active_frequencies_cm-1": [59, 63, 95, 114, 126, 150, 153, 167, 193, 203, 218, 238, 290, 303, 307, 443, 448, 471, 583, 584, 596, 604, 658, 983, 988, 1034, 1063, 1099, 1122, 1152], "permittivity_that_each_adds": [0.02, 1.08, 0.12, 1.54, 0.71, 0.52, 0.2, 0.72, 0.22, 0.09, 0.02, 0.27, 0.19, 0.28, 0.15, 0.01, 0.03, 0.0, 0.05, 0.01, 0.02, 0.0, 0.07, 0.02, 0.06, 0.16, 0.03, 0.16, 0.03, 0.14], "other_optical_frequencies_cm-1": [61, 91, 96, 119, 126, 137, 138, 138, 166, 179, 190, 202, 204, 214, 236, 242, 297, 300, 428, 446, 473, 474, 488, 582, 582, 593, 603, 654, 667, 671, 986, 990, 1023, 1092, 1095, 1176, 1184, 1187, 1221], "highest_polar_longitudinal_frequency_cm-1": 1245}, "structure": {"cell": {"a": 8.852, "b": 6.98, "c": 4.832}, "sites": [["Mn", "4a", 0, 0, 0], ["S", "4c", 0.1796, 0.25, 0.4838], ["O", "4c", 0.1264, 0.25, 0.7759], ["O", "4c", 0.349, 0.25, 0.4734], ["O", "8d", 0.1272, 0.0747, 0.3469]], "relaxed_in": "r²SCAN+U (U = 1.7 eV on Mn)", "starting_structure": "a calculated one from the Open Quantum Materials Database"}, "ground_state": {"method": "r²SCAN+U", "program": "dft", "energy_above_hull_meV_per_atom": 0, "magnetic_order": "antiferromagnetic"}, "notes_on_the_results": {"notes": ["Of the 6.92 that the ions add to the mean permittivity, 1.54 comes from the vibration at 114 cm⁻¹ (kinetic energy 66% Mn and 31% O), 1.08 from that at 63 cm⁻¹ (95% Mn) and 0.72 from that at 167 cm⁻¹ (49% O, 37% Mn and 13% S). The polar vibrations' mean frequency, weighted by what each adds and taken over inverse squares, is 115 cm⁻¹.", "The lowest optical vibration's kinetic energy is 50% O, 32% Mn and 18% S, and the highest one's 56% O and 44% S.", "The structure's symmetry forbids piezoelectricity.", "For comparison, the crystal was relaxed again and calculated wholly in PBEsol, with a U of 3.9 eV on Mn. Its volume there is 0.5% larger. Its gap on the k-mesh is then 4.32 eV. That gives a mean electronic permittivity of 2.92 and a static one of 11.0, with the lowest vibration at 54 cm⁻¹. That relaxation, and any run in PBEsol with phonons or Berry phases, count in this record's times, but not in its values.", "The remaining notes are on the crystal's structure and ground state.", "In rougher runs, whose k-points may differ, another magnetic order lies only 2.7 meV per Mn above the one that is given, and has a gap in r²SCAN+U that is about 0.4 eV narrower."]}, "run_times": {"this_property": ["r²SCAN+U finite-difference Γ-point phonons with their ground state (24 atoms, 36 k-points, spin-polarised): 11 min on 16 vCPUs (Intel Xeon).", "r²SCAN+U single point with Berry-phase polarisation, 22 runs (24 atoms, 60 k-points, spin-polarised): 11 to 57 s each on 16 vCPUs, summing to 12 min.", "HSE06 single point (24 atoms, 12 k-points, spin-polarised): 30 s on 16 vCPUs (AMD EPYC).", "HSE06 DFPT permittivity and Born charges with their ground state (24 atoms, 12 k-points, further k-points of its own for the field's response, spin-polarised): 5.3 min on 32 vCPUs (Intel Xeon).", "PBEsol+U single point (24 atoms, 36 k-points, spin-polarised): 26 s on 4 vCPUs (Intel Xeon).", "PBEsol+U single point (24 atoms, 144 k-points, spin-polarised): 9 s on 16 vCPUs (AMD EPYC).", "PBEsol+U relaxation (24 atoms, 36 k-points, spin-polarised, 5 steps): 7 s on 16 vCPUs (AMD EPYC).", "PBEsol+U single point with band energies, 2 runs (24 atoms, 144 k-points, spin-polarised): 38 s (bands at 96 k-points) and 45 s (bands at 25 k-points) on 16 vCPUs.", "PBEsol+U DFPT Γ-point phonons, permittivity and Born charges with their ground state (24 atoms, 36 k-points, further k-points of its own for the field's response, spin-polarised): 2.7 min on 16 vCPUs (Intel Xeon).", "Together these used 10 vCPU-hours."]}}